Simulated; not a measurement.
{"step": "Ni(iPr-amd)2* → Ni(iPr-amd)* + iPr-amd*", "abbreviations": {"iPr-amd": "N,N'-diisopropylacetamidinate, C8H17N2"}, "face": "NiAl(110)", "about": "Part of a network of reactions for the thermal atomic layer deposition of NiAl on itself. The slab was cut from the crystal at rev-vdW-DF2's lattice (a = 2.881 Å), and is 6.2 Å thick, with its lowest 50% of atoms held and Al and Ni outermost. In rev-vdW-DF2 it had the lowest surface energy of 8 endings of 5 low-index faces that aren't polar, each in its smallest cell, at chemical potentials midway between those of the film's equilibria with its two neighbouring solids. In rev-vdW-DF2's tests of this slab with Cl, CO and an adatom, a finer k-mesh than the energies' moved an energy of adsorption by up to 0.02 eV (1.2%), a wider cell (where the site was the same) by 0.01 eV (1.1%), and more held layers by 0.04 eV (2.9%), where the percentages are of those energies' mean size.", "method": "Plane-wave PAW DFT in our DFT code. rev-vdW-DF2 made the structures and vibrations, from starts that learned potentials proposed, and r²SCAN+rVV10, optB88-vdW and RPBE are single points on those structures. optB88-vdW is close kin to rev-vdW-DF2, so their agreement shows little, and RPBE has no dispersion, so it binds large fragments too weakly. A star marks what is adsorbed. Each fragment is alone in its cell on a clean face, where a film that grows is crowded and rough. Energies are electronic, with no zero-point energy unless they say so. The slab is Al56Ni56, with its lowest 56 atoms held, in a cell of 1.64 nm² by 25 Å, with a dipole correction. Its k-mesh is 2×2 shifted for structures and 3×3 for energies, which are extrapolated from a Gaussian smearing of 0.2 eV. Each energy had a search for lower electronic states. rev-vdW-DF2's also tested for a magnet, and the other methods have spin only where it found one. Wavenumbers are with the slab held still, so by the reduced mass the stretch of a bond to one of its atoms is too low, by up to about half where that atom is much the lighter. Reactants and products are each at their lowest found, and apart, from runs that aren't among those timed here. For a metal complex that any cycle doses, a whole silane, H2, O2, O3 and N2O, that is only among the forms in which it lands from the gas. Free molecules and solids were relaxed in rev-vdW-DF2 too, in cells and meshes of their own, and each method has one cutoff for them and the slab. Atoms count as bonded within 1.22 times the sum of their covalent radii plus 0.1 Å, and hollows of different stacking aren't told apart.", "search": "The learned potential PET-MAD began 64 scans, and refined the lowest, which it also tried at 24 other places. Another learned potential climbed from 32 copies of the lowest tops. A second search began from a low pose of Ni(iPr-amd)2* that DFT had relaxed. DFT tried 5 of the lowest paths, and a lower one may exist. Moves between sites and conformers are taken to be faster than the step. One calculator jumped between all these structures, which is the likely cause of any warning on its trajectory's energy.", "known_errors": ["Against 15 barriers of small molecules on Ru, Rh, Ir and NiAl, derived from measurements (three are those of functionals that match molecular beams, one of them RPBE), the mean absolute error was 0.41 eV (46% of the mean size) in rev-vdW-DF2, 0.50 (55%) in r²SCAN+rVV10, 0.35 (39%) in optB88-vdW and 0.16 (18%) in RPBE. On average rev-vdW-DF2 put the 7 from the gas 0.56 eV (77%) too low, the 5 splittings on the surface 0.29 eV (31%) too low and the 3 recombinations 0.28 eV (22%) too high. In rev-vdW-DF2, 29 differences between them of over 0.2 eV (0.87 on average) were 58% off, and 86% had the right sign. So rev-vdW-DF2 missed our pass mark (0.2 eV and 25%, with differences under 50% off and 85% right in sign). RPBE met it. Trends between faces are barely tested. No measured case had a halogen, a precursor or a large ligand, or was on Mo or a silicide.", "In all 26 whole reactions that were checked against tabulated enthalpies (of metal halides, carbonyls and RuO₄), all four methods put the way from the gaseous precursor to the film too far uphill, by a mean 1.6 to 1.9 eV a molecule (47% to 57% of the mean size). Their spread doesn't show this error, and how it's shared among the steps is unknown.", "A random 162 steps were searched again on PET-MAD alone, about three times as hard and from another seed. In rev-vdW-DF2 its top was over 0.1 eV lower (about 14% of a typical barrier) in 24, and that much higher in 11. Only 10 of the lower ones were converged saddles that lead to the products, and those were at most 0.5 eV lower.", "As a test of the program alone, VASP made r²SCAN+rVV10 single points on the same structures for 1099 steps of smaller fragments without spin. Its barriers differed from our DFT code's by a mean 0.004 eV (0.6% of their mean size), and by at most 0.03."], "outcome": "The top is a saddle that was converged on DFT's forces, with a negative curvature along its mode. DFT relaxations from its two sides gave the structures before and after it. Those could stop at 0.05 eV/Å, so either may be a shelf and no true minimum.", "top_above_the_reactants_eV": {"rev-vdW-DF2": 0.21, "r²SCAN+rVV10": 0.03, "optB88-vdW": 0.19, "RPBE": 0.27, "range": "0.24 eV, 137% of their mean size (0.18 eV without RPBE)"}, "top_above_the_free_molecule_eV": {"rev-vdW-DF2": -1.86, "r²SCAN+rVV10": -2.19, "optB88-vdW": -2.18, "RPBE": 1.26, "range": "3.45 eV, 184% of their mean size (0.33 eV without RPBE)", "signs": "differ, but only by RPBE's"}, "reaction_energy_eV": {"rev-vdW-DF2": -1.42, "r²SCAN+rVV10": -1.31, "optB88-vdW": -1.35, "RPBE": -1.85, "range": "0.54 eV, 36% of their mean size (0.11 eV without RPBE)", "signs": "agree"}, "rates": {"about": "By transition-state theory, at kT/h over the highest in free energy of the top and the two sides, with no tunnelling, diffusion or count of equivalent paths. Where two fragments meet, a constant is per site, and is to be multiplied by both coverages. The adsorbate's atoms vibrate harmonically on a rigid slab, with imaginary modes and those under 50 cm⁻¹ raised to that, which understates the entropy of what is loosely bound.", "°C": [200, 300, 400], "forward": {"rev-vdW-DF2_zero_point_change_to_the_top_eV": -0.03, "rev-vdW-DF2_prefactor_over_the_top_at_300_°C_per_s": "4.9e+12", "log10_rate_constant_per_s": {"rev-vdW-DF2": [10.8, 11.2, 11.4], "r²SCAN+rVV10": [12.6, 12.7, 12.7], "optB88-vdW": [11.0, 11.3, 11.6], "RPBE": [10.1, 10.6, 10.9], "range": [2.5, 2.1, 1.8], "range_without_RPBE": [1.8, 1.5, 1.3]}}, "backward": {"rev-vdW-DF2_zero_point_change_to_the_top_eV": -0.01, "rev-vdW-DF2_prefactor_over_the_top_at_300_°C_per_s": "4.4e+11", "log10_rate_constant_per_s": {"rev-vdW-DF2": [-5.5, -2.5, -0.4], "r²SCAN+rVV10": [-2.6, -0.1, 1.7], "optB88-vdW": [-4.6, -1.8, 0.2], "RPBE": [-10.8, -6.9, -4.1], "range": [8.2, 6.8, 5.8], "range_without_RPBE": [2.9, 2.4, 2.1]}}, "from_the_gas": {"about": "Of an ideal gas that is trapped at every collision, and then either leaves or takes this step, on 15 sites a nm².", "collisions_per_site_and_s_at_10_Pa": [4400.0, 4000.0, 3700.0], "log10_chance_per_collision": {"rev-vdW-DF2": [0.0, 0.0, 0.0], "r²SCAN+rVV10": [0.0, 0.0, 0.0], "optB88-vdW": [0.0, 0.0, 0.0], "RPBE": [-22.3, -19.9, -18.2], "range": [22.3, 19.9, 18.2], "range_without_RPBE": [0.0, 0.0, 0.0]}}}, "in_rev-vdW-DF2": {"apart": {"Ni(iPr-amd)2*": "Ni to 2 Al and 2 Ni; N to 1 Al (×2)", "Ni(iPr-amd)*": "Ni to 2 Al and 2 Ni; N to 1 Al", "iPr-amd*": "N to 1 Al (×2)"}, "along_the_path": {"before": {"eV_against_the_top_on_the_structures_mesh": -0.18, "parting_Ni1–N7_Å": 2.16, "bonded": "Ni to 2 Al and 2 Ni; N to 1 Al and 1 Ni; N to 1 Al"}, "top": {"eV_against_the_top_on_the_structures_mesh": 0.0, "parting_Ni1–N7_Å": 2.82, "bonded": "Ni to 1 Al and 2 Ni; N to 1 Al and 1 Ni; N to 1 Al"}, "after": {"eV_against_the_top_on_the_structures_mesh": -0.4, "parting_Ni1–N7_Å": 4.41, "bonded": "Ni to 2 Al and 1 Ni; N to 1 Al (×2); N to 1 Al and 1 Ni"}}, "at_the_top": {"bonds_to_the_slab_Å": {"Ni1–Al(s)": [2.35], "Ni1–Ni(s)": [2.45, 2.63], "N18–Al(s)": [1.97], "N18–Ni(s)": [2.16], "N45–Al(s)": [1.97]}, "own_bonds_Å": {"C2–C6": 1.52, "C6–N7": 1.29, "N7–C8": 1.47, "C8–C10": 1.53, "C8–C14": 1.53, "C6–N18": 1.43, "N18–C19": 1.5, "C19–C21": 1.52, "C19–C25": 1.52, "C29–C33": 1.5, "Ni1–N34": 2.01, "C33–N34": 1.3, "N34–C35": 1.49, "C35–C37": 1.54, "C35–C41": 1.53, "C33–N45": 1.41, "N45–C46": 1.49, "C46–C48": 1.54, "C46–C52": 1.53}, "bader_charge_e": -1.46, "bader_charges_e": {"Ni1": 0.02, "C2": -0.0, "C6": 0.95, "N7": -1.11, "C8": 0.35, "C10": 0.01, "C14": 0.03, "N18": -1.28, "C19": 0.3, "C21": 0.02, "C25": 0.01, "C29": 0.01, "C33": 0.98, "N34": -1.12, "C35": 0.33, "C37": 0.02, "C41": 0.01, "N45": -1.29, "C46": 0.32, "C48": 0.01, "C52": 0.02}, "work_function_eV": {"clean": 4.87, "with_it": 3.54}, "d_band_centre_of_the_bonded_atoms_when_clean_eV": -1.54, "moment_of_the_cell_μB": 0.7, "largest_move_of_a_slab_atom_Å": 0.36, "wavenumbers_cm-1": "56i 44 52 58 60 72 78 89 98 105 111 116 118 120 128 135 147 158 164 174 175 182 195 203 212 217 227 232 236 254 266 276 282 289 298 305 308 313 332 355 377 393 397 411 444 448 460 508 511 541 551 585 607 655 687 772 780 790 796 859 864 890 895 900 904 907 912 915 922 929 934 940 968 996 1003 1007 1014 1083 1092 1107 1109 1111 1115 1119 1120 1133 1138 1147 1149 1184 1217 1243 1284 1311 1313 1318 1320 1330 1334 1338 1339 1340 1342 1344 1347 1357 1359 1362 1366 1402 1409 1412 1418 1418 1420 1422 1424 1426 1429 1431 1432 1436 1439 1442 1448 1454 1455 1457 1458 1571 1578 2632 2831 2909 2920 2923 2925 2927 2930 2932 2934 2942 2943 2952 2977 2984 2988 2988 2990 2992 2995 2995 2998 3000 3003 3003 3004 3006 3009 3018 3026 3034 3037 3051 3067", "structure_Å": "Ni1 0.00 0.00 1.78; C2 -0.12 5.00 3.20; H3 0.93 5.25 2.99; H4 -0.73 5.75 2.70; H5 -0.27 5.06 4.29; C6 -0.45 3.61 2.67; N7 0.16 2.53 3.01; C8 1.22 2.60 4.02; H9 1.35 3.63 4.41; C10 2.56 2.19 3.41; H11 2.91 2.94 2.69; H12 3.33 2.07 4.19; H13 2.45 1.24 2.85; C14 0.78 1.72 5.20; H15 1.59 1.62 5.94; H16 0.49 0.73 4.83; H17 -0.09 2.16 5.70; N18 -1.53 3.52 1.74; C19 -2.85 3.51 2.46; H20 -3.61 3.42 1.64; C21 -3.03 2.29 3.35; H22 -4.06 2.26 3.73; H23 -2.33 2.29 4.20; H24 -2.85 1.37 2.77; C25 -3.20 4.79 3.21; H26 -2.63 4.90 4.15; H27 -3.03 5.68 2.59; H28 -4.27 4.77 3.48; C29 -0.04 -3.69 3.65; H30 -0.54 -3.72 4.63; H31 1.00 -3.99 3.80; H32 -0.53 -4.42 2.99; C33 -0.16 -2.33 3.03; N34 0.69 -1.35 3.11; C35 1.92 -1.40 3.93; H36 2.28 -0.37 3.93; C37 1.67 -1.78 5.40; H38 2.53 -1.44 6.00; H39 1.58 -2.87 5.55; H40 0.77 -1.30 5.79; C41 3.05 -2.23 3.30; H42 3.26 -1.88 2.28; H43 2.81 -3.30 3.24; H44 3.96 -2.11 3.90; N45 -1.29 -2.05 2.24; C46 -2.57 -1.94 3.01; H47 -3.26 -1.46 2.28; C48 -3.21 -3.27 3.42; H49 -4.27 -3.11 3.67; H50 -2.72 -3.71 4.30; H51 -3.17 -4.02 2.61; C52 -2.42 -1.03 4.23; H53 -3.41 -0.76 4.62; H54 -1.88 -0.11 3.97; H55 -1.86 -1.53 5.03; Al(s) 1.05 -1.03 -0.05; Ni(s) -1.40 -0.12 -0.22; Ni(s) 0.96 1.47 -0.18; Al(s) -1.34 2.25 0.25; Ni(s) -1.38 4.78 -0.01; Al(s) -1.35 -2.60 0.36"}}, "notes": ["In RPBE the reactant lies above the free molecule at this structure, so that method's rates here mean little."], "run_times": ["a search for a fragment's poses with the learned potential PET-MAD (167 atoms): 935 s on 16 vCPUs (AMD EPYC).", "a search for a step's saddles with the learned potential PET-MAD, 2 runs (167 atoms): 2,968 to 8,363 s each on 16 vCPUs (AMD EPYC, Intel Xeon).", "rev-vdW-DF2 search for a saddle and its ends in our DFT code, with the learned potential PET-MAD choosing the steps, 3 runs (167 atoms): 6,418 to 41,241 s each on 16 vCPUs (AMD EPYC, Intel Xeon).", "rev-vdW-DF2 relaxation of a slab in our DFT code (112 atoms): 39 s on 16 vCPUs (AMD EPYC).", "rev-vdW-DF2 single point on a slab in our DFT code, with a search for lower electronic states, 2 runs (112 atoms): 30 to 340 s each on 16 vCPUs (AMD EPYC).", "r²SCAN+rVV10 single point on a slab in our DFT code, with a search for lower electronic states (112 atoms): 181 s on 16 vCPUs (AMD EPYC).", "optB88-vdW single point on a slab in our DFT code, with a search for lower electronic states (112 atoms): 49 s on 16 vCPUs (AMD EPYC).", "RPBE single point on a slab in our DFT code, with a search for lower electronic states (112 atoms): 39 s on 16 vCPUs (AMD EPYC).", "searches for saddles and their ends with a learned potential, and not DFT (167 atoms): 25 s on one shared H100.", "rev-vdW-DF2 relaxation of a held top in our DFT code, with the learned potential PET-MAD choosing the steps, 2 runs (167 atoms): 198 to 223 s each on 16 vCPUs (AMD EPYC, Intel Xeon).", "rev-vdW-DF2 single point on a slab in our DFT code, with a search for lower electronic states (167 atoms): 231 s on 32 vCPUs (AMD EPYC).", "r²SCAN+rVV10 single point on a slab in our DFT code, with a search for lower electronic states (167 atoms): 963 s on 32 vCPUs (Intel Xeon).", "optB88-vdW single point on a slab in our DFT code, with a search for lower electronic states (167 atoms): 193 s on 32 vCPUs (AMD EPYC).", "RPBE single point on a slab in our DFT code, with a search for lower electronic states (167 atoms): 168 s on 32 vCPUs (AMD EPYC).", "rev-vdW-DF2 force constants of an adsorbate by finite differences in our DFT code, 10 runs (167 atoms): 1,152 to 2,482 s each on 16 vCPUs (AMD EPYC, Intel Xeon)."]}